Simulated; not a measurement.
{"formula": "BaLaGaSe4", "space_group": "P2_1/m", "property": "refractive index and optical absorption", "method": {"name": "r²SCAN+rVV10 by independent particles, moved to HSE06's gap, without excitons, local fields, phonons or spin–orbit coupling", "program": "dft", "known_error": "In our tests on 54 crystals with direct gaps over 1.2 eV, it missed the refractive index measured below the gap by 3% on average, while Abbe numbers were about a quarter too high, and absorption near the edge was often only half the measured."}, "notes": ["r²SCAN+rVV10 misplaces the f levels of La, so the transitions from or to them are unreliable.", "The onsets share the error of HSE06's gap. In our tests on 150 semiconductors to which it gave 1 to 4 eV, HSE06 missed the measured gap by 0.3 eV on average, and was up to about 1 eV too narrow in ionic ones.", "Coordinates of k are in the reciprocal axes of the conventional cell.", "The remaining notes are on the crystal's structure and ground state.", "The gap in r²SCAN+rVV10 is typically 20 to 30% too narrow, by our tests."], "values": {"refractive_index_at_long_wavelengths": 2.51, "electronic_permittivity": 6.28, "refractive_index_at_589_nm": 2.69, "refractive_index_at_589_nm_by_polarisation": {"at 49° from c": 2.65, "along b": 2.69, "at 31° from a": 2.71}, "birefringence_at_long_wavelengths": 0.05, "birefringence_at_589_nm": 0.063, "abbe_number": null, "onset_of_direct_absorption_at_1_per_μm_eV": 2.92, "onset_above_band_gap_eV": 0.99, "onset_of_direct_absorption_at_10_per_μm_eV": 3.42, "direct_absorption_at_589_nm_per_μm": 0, "efficiency_of_an_ideal_solar_cell_0.5_μm_thick_by_direct_absorption_percent": 4.2}, "structure": {"cell": {"a": 6.893, "b": 6.963, "c": 8.813, "beta": 108.02}, "sites": [["Ba", "2e", 0.2458, 0.25, 0.437], ["La", "2e", 0.2677, 0.25, 0.9431], ["Ga", "2e", 0.7225, 0.25, 0.8134], ["Se", "2e", 0.915, 0.25, 0.631], ["Se", "2e", 0.9238, 0.25, 0.0869], ["Se", "4f", 0.4877, 0.5116, 0.7649]], "relaxed_in": "r²SCAN+rVV10", "starting_structure": "a calculated one from the Alexandria database"}, "ground_state": {"method": "r²SCAN+rVV10", "program": "dft", "energy_above_hull_meV_per_atom": 15, "magnetic_order": "none"}, "notes_on_the_results": {"notes": ["Every transition is moved up by 0.38 eV, which makes the least direct gap 2.24 eV, as in HSE06. The band gap in HSE06 is 1.93 eV, and without phonons nothing is absorbed between the two.", "The transition across r²SCAN+rVV10's least direct gap, at a point near k = (0.42, 0, −0.01), is forbidden or nearly so: its Kane energy 2|p|²/m is under 0.01 eV. The first transition at that point whose mean Kane energy is 1 eV or more lies 1.13 eV higher.", "Direct absorption that is under 1 per μm, but can still matter in a thick piece, begins at the least direct gap of 2.24 eV.", "Some polarisation reaches 1 per μm at 2.82 eV, and at 3.12 eV all of them do, a spread of 0.30 eV. The first polarisation lies along b and the last at 32° from a, 90° apart.", "Up to 9 eV, the mean ε₂, smoothed, has a peak of 11 at 6.2 eV.", "The mean index rises by 0.1676 from 656 to 486 nm, for an Abbe number of 10.1, which doesn't count, since the crystal absorbs at or near those wavelengths.", "Sunlight (AM1.5G) offers 16.2 mA/cm² above the band gap of 1.93 eV, of which a film 500 nm thick on a mirror, with no reflection at its front, absorbs 2.9 by direct transitions. With only the radiative loss of a perfect absorber with that gap, a film's efficiency would be 4.2%. With so indirect a gap a real film also absorbs with a phonon's help, as silicon does, and could be far more efficient."]}, "run_times": {"this_property": ["HSE06 single point with band energies (14 atoms, 24 k-points, bands at 3 k-points): 45 s on 16 vCPUs (AMD EPYC).", "r²SCAN+rVV10 single point with independent-particle optics, 2 runs (14 atoms, 48 k-points): 47 s (1 k-point for the optics, 61 empty bands) and 25 min (106 empty bands) on 4 vCPUs (AMD EPYC).", "Together these used 1.9 vCPU-hours."]}}